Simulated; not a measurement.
{"formula": "Mg3Se2S", "space_group": "Cc", "property": "Bader charges", "method": {"name": "r²SCAN+rVV10, with Bader's analysis of the density", "program": "our DFT code", "known_error": "In our tests on over 100 crystals, our DFT code's and VASP's mean charges of an element differed by 0.01 e in the median, and by about 0.3 e at most, in perchlorates, where our DFT code's match a calculation with all the electrons."}, "notes": ["A Bader charge is not an oxidation state: in a salt it's usually smaller, and in an alloy it also counts how the atoms share the space.", "Our own script averages the atoms' charges, and gives any maximum of the density on a bond between two like atoms of a non-metal or metalloid to those atoms.", "The remaining notes are on the crystal's structure and ground state.", "The gap in r²SCAN+rVV10 is typically 20 to 30% too narrow, by our tests."], "values": {"mean_charges_e": {"Mg": 1.66, "Se": -1.65, "S": -1.69}, "mean_basin_volumes_Å3": {"Mg": 6.6, "Se": 44.4, "S": 40.1}}, "structure": {"cell": {"a": 7.143, "b": 12.378, "c": 7.138, "beta": 109.41}, "sites": [["Mg", "4a", 0, 0.0774, 0], ["Mg", "4a", 0.0032, 0.2436, 0.5133], ["Mg", "4a", 0.0177, 0.4162, 0.0137], ["Se", "4a", 0.3811, 0.0838, 0.1337], ["Se", "4a", 0.3824, 0.2525, 0.6336], ["S", "4a", 0.3819, 0.4186, 0.1342]], "relaxed_in": "r²SCAN+rVV10", "starting_structure": "a calculated one from the Alexandria database"}, "ground_state": {"method": "r²SCAN+rVV10", "program": "our DFT code", "energy_above_hull_meV_per_atom": 39, "magnetic_order": "none"}, "run_times": {"this_property": ["Our DFT code, r²SCAN+rVV10 single point with Bader charges (12 atoms, 135 k-points): 9 s on 16 vCPUs (AMD EPYC)."]}}